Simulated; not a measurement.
{"step": "SiICH3* → SiCH3* + I*", "face": "hexagonal MoSi₂(10-11)", "about": "Part of a network of reactions for the thermal atomic layer deposition of MoSi2 on itself. The slab was cut from the crystal at rev-vdW-DF2's lattice (a = 4.612, c = 6.600 Å), and is 6.8 Å thick, with its lowest 45% of atoms held and Si outermost. In rev-vdW-DF2 it had the lowest surface energy, by only 0.7%, of 24 endings of 6 low-index faces that aren't polar, each in its smallest cell, at chemical potentials midway between those of the film's equilibria with its two neighbouring solids. In rev-vdW-DF2's tests of this slab with Cl, CO and an adatom, a finer k-mesh than the energies' moved an energy of adsorption by up to 0.02 eV (1.5%), a wider cell (where the site was the same) by 0.02 eV (1.3%), and more held layers by 0.03 eV (2.0%), where the percentages are of those energies' mean size. The solid MoSi2 of a cycle's reactions is the usual form, against which this one's static energy is +0.028 eV an atom in rev-vdW-DF2. The film is taken to be this form of the crystal, though it may grow in another, or be amorphous.", "method": "Plane-wave PAW DFT in our DFT code. rev-vdW-DF2 made the structures and vibrations, from starts that learned potentials proposed, and r²SCAN+rVV10, optB88-vdW and RPBE are single points on those structures. optB88-vdW is close kin to rev-vdW-DF2, so their agreement shows little, and RPBE has no dispersion, so it binds large fragments too weakly. A star marks what is adsorbed. Each fragment is alone in its cell on a clean face, where a film that grows is crowded and rough. Energies are electronic, with no zero-point energy unless they say so. The slab is Mo18Si42, with its lowest 27 atoms held, in a cell of 1.07 nm² by 22.5 Å, with a dipole correction. Its k-mesh is 2×2 shifted for structures and 3×3 for energies, which are extrapolated from a Gaussian smearing of 0.2 eV. Each energy had a search for lower electronic states. rev-vdW-DF2's also tested for a magnet, and the other methods have spin only where it found one. Wavenumbers are with the slab held still, so by the reduced mass the stretch of a bond to one of its atoms is too low, by up to about half where that atom is much the lighter. Reactants and products are each at their lowest found, and apart, from runs that aren't among those timed here. Atoms count as bonded within 1.22 times the sum of their covalent radii plus 0.1 Å, and hollows of different stacking aren't told apart.", "search": "The learned potential PET-MAD began 18 scans and 40 guesses with the bonds half made, and refined the lowest, which it also tried at 24 other places. Another learned potential climbed from 32 copies of the lowest tops. DFT tried 3 of the lowest paths, and a lower one may exist. Moves between sites and conformers are taken to be faster than the step. One calculator jumped between all these structures, which is the likely cause of any warning on its trajectory's energy.", "known_errors": ["Against 15 barriers of small molecules on Ru, Rh, Ir and NiAl, derived from measurements (three are those of functionals that match molecular beams, one of them RPBE), the mean absolute error was 0.41 eV (46% of the mean size) in rev-vdW-DF2, 0.50 (55%) in r²SCAN+rVV10, 0.35 (39%) in optB88-vdW and 0.16 (18%) in RPBE. On average rev-vdW-DF2 put the 7 from the gas 0.56 eV (77%) too low, the 5 splittings on the surface 0.29 eV (31%) too low and the 3 recombinations 0.28 eV (22%) too high. In rev-vdW-DF2, 29 differences between them of over 0.2 eV (0.87 on average) were 58% off, and 86% had the right sign. So rev-vdW-DF2 missed our pass mark (0.2 eV and 25%, with differences under 50% off and 85% right in sign). RPBE met it. Trends between faces are barely tested. No measured case had a halogen, a precursor or a large ligand, or was on Mo or a silicide.", "A random 162 steps were searched again on PET-MAD alone, about three times as hard and from another seed. In rev-vdW-DF2 its top was over 0.1 eV lower (about 14% of a typical barrier) in 24, and that much higher in 11. Only 10 of the lower ones were converged saddles that lead to the products, and those were at most 0.5 eV lower.", "As a test of the program alone, VASP made r²SCAN+rVV10 single points on the same structures for 1099 steps of smaller fragments without spin. Its barriers differed from our DFT code's by a mean 0.004 eV (0.6% of their mean size), and by at most 0.03."], "outcome": "The top is a saddle that was converged on DFT's forces, with a negative curvature along its mode. DFT relaxations from its two sides gave the structures before and after it. Those could stop at 0.05 eV/Å, so either may be a shelf and no true minimum.", "top_above_the_reactants_eV": {"rev-vdW-DF2": 0.29, "r²SCAN+rVV10": 0.29, "optB88-vdW": 0.34, "RPBE": 0.22, "range": "0.12 eV, 42% of their mean size (0.05 eV without RPBE)"}, "reaction_energy_eV": {"rev-vdW-DF2": -0.59, "r²SCAN+rVV10": -0.71, "optB88-vdW": -0.49, "RPBE": -0.57, "range": "0.22 eV, 37% of their mean size (0.22 eV without RPBE)", "signs": "agree"}, "rates": {"about": "By transition-state theory, at kT/h over the highest in free energy of the top and the two sides, with no tunnelling, diffusion or count of equivalent paths. Where two fragments meet, a constant is per site, and is to be multiplied by both coverages. The adsorbate's atoms vibrate harmonically on a rigid slab, with imaginary modes and those under 50 cm⁻¹ raised to that, which understates the entropy of what is loosely bound.", "°C": [200, 300, 400], "forward": {"rev-vdW-DF2_zero_point_change_to_the_top_eV": -0.01, "rev-vdW-DF2_prefactor_over_the_top_at_300_°C_per_s": "4.8e+12", "log10_rate_constant_per_s": {"rev-vdW-DF2": [9.7, 10.3, 10.7], "r²SCAN+rVV10": [9.7, 10.2, 10.6], "optB88-vdW": [9.2, 9.8, 10.3], "RPBE": [10.5, 10.9, 11.2], "range": [1.3, 1.1, 0.9], "range_without_RPBE": [0.5, 0.5, 0.4]}}, "backward": {"rev-vdW-DF2_zero_point_change_to_the_top_eV": 0.0, "rev-vdW-DF2_prefactor_over_the_top_at_300_°C_per_s": "3.9e+12", "log10_rate_constant_per_s": {"rev-vdW-DF2": [3.3, 4.9, 6.1], "r²SCAN+rVV10": [1.9, 3.8, 5.1], "optB88-vdW": [3.9, 5.4, 6.5], "RPBE": [4.2, 5.7, 6.7], "range": [2.3, 1.9, 1.6], "range_without_RPBE": [2.0, 1.6, 1.4]}}}, "in_rev-vdW-DF2": {"apart": {"SiICH3*": "Si to 1 Mo and 1 Si; I to 1 Si", "SiCH3*": "Si to 2 Mo and 3 Si", "I*": "I to 1 Mo and 1 Si"}, "along_the_path": {"before": {"eV_against_the_top_on_the_structures_mesh": -0.12, "parting_Si5–I6_Å": 2.62, "bonded": "Si to 1 Mo and 1 Si; I to 1 Si"}, "top": {"eV_against_the_top_on_the_structures_mesh": 0.0, "parting_Si5–I6_Å": 3.2, "bonded": "Si to 1 Mo and 2 Si; I to 1 Si"}, "after": {"eV_against_the_top_on_the_structures_mesh": -0.27, "parting_Si5–I6_Å": 4.08, "bonded": "Si to 1 Mo and 3 Si; I to 1 Si"}}, "at_the_top": {"bonds_to_the_slab_Å": {"Si5–Si(s)": [2.35, 2.76], "Si5–Mo(s)": [2.42], "I6–Si(s)": [2.64]}, "own_bonds_Å": {"C1–H2": 1.1, "C1–H3": 1.1, "C1–H4": 1.1, "C1–Si5": 1.88}, "bader_charge_e": -0.14, "bader_charges_e": {"C1": -0.73, "H2": 0.04, "H3": 0.04, "H4": 0.04, "Si5": 0.88, "I6": -0.41}, "work_function_eV": {"clean": 5.07, "with_it": 4.61}, "d_band_centre_of_the_bonded_atoms_when_clean_eV": -0.1, "largest_move_of_a_slab_atom_Å": 0.44, "wavenumbers_cm-1": "90i 33 50 105 110 133 145 222 263 698 743 760 1214 1385 1386 2944 3029 3043", "structure_Å": "C1 0.00 0.00 2.78; H2 0.65 0.62 3.40; H3 -1.02 0.42 2.78; H4 -0.03 -1.02 3.18; Si5 0.64 -0.04 1.01; I6 3.44 -1.15 2.09; Mo(s) 0.77 -0.93 -1.23; Si(s) -1.09 0.79 -0.97; Si(s) 2.00 1.63 0.09; Si(s) 3.16 -1.62 -0.49"}}, "notes_on_the_results": {"doubts": ["I* moves an atom of the slab by 0.85 Å, so it doesn't simply lie on the face as that was cut."]}, "run_times": ["a search for a fragment's poses with the learned potential PET-MAD (66 atoms): 283 s on 16 vCPUs (AMD EPYC).", "a search for a step's saddles with the learned potential PET-MAD (66 atoms): 903 s on 16 vCPUs (AMD EPYC).", "rev-vdW-DF2 search for a saddle and its ends in our DFT code, with the learned potential PET-MAD choosing the steps (66 atoms): 522 s on 16 vCPUs (AMD EPYC).", "rev-vdW-DF2 relaxation of a slab in our DFT code (60 atoms): 35 s on 16 vCPUs (Intel Xeon).", "rev-vdW-DF2 single point on a slab in our DFT code, with a search for lower electronic states, 3 runs (60 to 66 atoms): 17 to 231 s each on 16 vCPUs (AMD EPYC, Intel Xeon).", "r²SCAN+rVV10 single point on a slab in our DFT code, with a search for lower electronic states, 2 runs (60 to 66 atoms): 61 to 239 s each on 16 vCPUs (AMD EPYC, Intel Xeon).", "optB88-vdW single point on a slab in our DFT code, with a search for lower electronic states, 2 runs (60 to 66 atoms): 30 to 101 s each on 16 vCPUs (AMD EPYC, Intel Xeon).", "RPBE single point on a slab in our DFT code, with a search for lower electronic states, 2 runs (60 to 66 atoms): 34 to 40 s each on 16 vCPUs (Intel Xeon).", "searches for saddles and their ends with a learned potential, and not DFT (66 atoms): 28 s on one shared H100.", "rev-vdW-DF2 force constants of an adsorbate by finite differences in our DFT code (66 atoms): 455 s on 16 vCPUs (AMD EPYC)."]}